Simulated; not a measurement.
{"film": "amorphous In–Zn oxide (In:Zn = 5:1)", "defect": "one H in an oxygen vacancy", "method": "Plane-wave PAW DFT in VASP 6.6.1, with the potentials In_d, Ga_d_GW, Zn, O and H, at 450 eV, in a periodic amorphous cell of about 72 metal atoms, made self-consistent at the one k-point (¼, ¼, ¼). Each run begins with a rough one in PBEsol, which in a charged cell gives a BRMIX warning, as it starts from neutral atoms. Every run is a single point at a structure that r²SCAN relaxed in our DFT code, in a cell that a learned potential had quenched. A defect's structure is a minimum from a search about one site. It needn't be the lowest there, nor its charge the stable one. The cell has one defect for about 100 O, and a uniform background cancels any charge. Its O are matched to the perfect film's by the least movement, which also names any vacant site, and a distance from the defect is from the nearest of that site and its H. r²SCAN and LAK are meta-GGAs, and HSE06 is a screened hybrid. A quadrupole coupling, as NMR sees it, is C_Q = eQV_zz/h, where V_zz is the largest principal value in size of the electric field gradient at the nucleus, with the atoms at rest and no spin. η is that tensor's asymmetry, from 0 to 1, and near 1 the sign of C_Q means little. Q is 2.85783 for ²H, −25.58 for ¹⁷O, 772 for ¹¹⁵In, 107 for ⁷¹Ga and 122 for ⁶⁷Zn, in mb (Pyykkö, Mol. Phys. 116, 1328, 2018), the last good to 8%. The cores are frozen, so their polarisation is left out. The atoms described are any H, any hydroxyl's O, the nearest metal to any H on metal and, where electrons are trapped, the nearby metal or pair of metals whose spheres gain most s electrons in r²SCAN. Beside an H, those must also match the metals that hold the electrons in our DFT code. If that leaves no O or no metal, the most changed one is added, which is that within 4 Å whose 1s level the defect moves most, up or down. In, Ga and Zn count as bonded to O within 2.65, 2.35 and 2.5 Å, and to H within 2.45, 2.2 and 2.25, and H to O within 1.3.", "film's_making": "The film is modelled by 7 cubic, periodic and stoichiometric cells of 174 atoms, with no surface and no hydrogen of their own. A learned potential cooled each from a melt, at 30 K/ps from 1,900 to 700 K, at no pressure. Most compositions were cooled more slowly, but those like this one then tend to crystallise. 1 more of this film's cells was dropped for beginning to crystallise. r²SCAN relaxed the cells to zero pressure, though a cube keeps a shear stress of about 1 GPa, and aged them: it put a vacancy (neutral, and +2) or a proton at each O, or a hydride beside each metal atom, relaxed, undid that and relaxed again, and kept any form that was over 0.04 eV lower with no O–O or metal–metal bond. A wider search can still find lower ones. A sputtered or ALD film isn't made so, and its structure may differ.", "known_errors": "Against PySCF's r²SCAN with all electrons in 11 small molecules, the gradients at In, Ga and Zn were on average 10 to 12% too small with the usual potentials, and 2 to 4% with semicore ones, which free the next s and p shells. With either they were about 4% too small at O, and 3% too large at H. In four cells of amorphous InGaZnO₄, semicore potentials raised In's by 10%, Ga's by 9% and Zn's by 4%. No value here is corrected for that. In five defects' cells with the usual potentials, a cutoff of 600 eV or four k-points moved an element's in r²SCAN by under 1% on average. No larger cell was tried, and no second code has repeated a film.", "lab_check": "Against seven measured couplings of Zn, Ga and O in crystalline oxides and hydroxides, r²SCAN's median miss was 20%, which misses our bar of 15%, LAK's 20% and HSE06's 18%. r²SCAN's were 20 to 26% too small at three Ga, 43% at the one Zn, and up to 17% too large at three O. With semicore potentials, which we tried afterwards, its median miss was 18%. We found none at In or H, or in a film.", "series": "Quadrupole couplings: single H atoms in oxygen vacancies in amorphous In–Zn oxide (In:Zn = 5:1)", "cell": {"name": "cell 5, site 113", "atoms_with_no_defect": "In60 Zn12 O102", "side_Å": 13.24, "film's_density_g/cm³": 6.63}, "charge": "+1", "hydrogen_is": "H on metal", "metals_about_the_vacant_site_in_the_perfect_film": "In3", "atoms_within_4_Å_of_the_defect_or_described_below,_by_their_numbers_in_this_cell,_xyz_in_Å": "the vacant site: 0.06 0.14 -0.23; H 173: 0.00 0.00 0.00; In 50: 0.03 0.77 1.69; In 37: -0.13 -1.62 -1.26; In 1: -1.86 1.10 -0.86; O 116: -0.76 2.37 0.42; O 76: -0.73 -2.47 0.54; O 85: 0.18 2.00 -2.28; O 168: 2.03 -1.74 -0.96; O 156: -2.15 -0.85 -1.81; O 109: -2.99 -0.07 0.53; O 74: 0.21 -0.61 -3.23; Zn 68: -2.16 -1.64 1.51; O 99: 1.83 1.67 2.21; O 130: 0.68 -0.52 3.32; O 145: -1.71 1.13 2.86; In 31: 0.55 3.57 -1.01; Zn 62: 3.55 -0.68 -0.11; In 13: 1.52 0.94 -3.45; Zn 65: 2.19 -2.88 0.67; O 120: 3.14 -1.26 1.71; O 172: -2.70 1.73 -2.61", "about_this_form": ["The perfect film here is a lower form of the cell, to which the search for this defect led."], "nuclei": [{"nucleus": "²H of atom 173", "is": "an H on metal", "neighbours_(and_how_many_O_each_metal_has)": "In at 1.86 Å (4 O), In at 2.06 Å (5 O), In at 2.33 Å (5 O); nearest O at 2.53 and 2.63 Å", "C_Q_MHz": {"r²SCAN": 0.055, "LAK": 0.057, "HSE06": 0.056}, "η": {"r²SCAN": 0.28, "LAK": 0.28, "HSE06": 0.28}}, {"nucleus": "¹⁷O of atom 156", "is": "the most changed O within 4 Å", "neighbours_(and_how_many_O_each_metal_has)": "In at 2.12 Å (6 O), In at 2.19 Å (5 O), In at 2.23 Å (6 O), In at 2.23 Å (5 O)", "from_the_defect_Å": 2.9, "in_the_perfect_film": "In at 2.10 Å (6 O), In at 2.16 Å (6 O), In at 2.26 Å (5 O), In at 2.32 Å (6 O)", "moved_from_there_Å": 0.14, "in_the_perfect_film_in_r²SCAN": {"C_Q_MHz": -2.48, "η": 0.99}, "C_Q_MHz": {"r²SCAN": -2.55, "LAK": -2.5, "HSE06": -2.64}, "η": {"r²SCAN": 0.49, "LAK": 0.46, "HSE06": 0.52}}, {"nucleus": "¹¹⁵In of atom 50", "is": "the nearest metal to an H on metal", "neighbours": "O at 2.08, 2.13, 2.17 and 2.20 Å; H at 1.86 Å; nearest metal In at 3.15 Å", "from_the_defect_Å": 1.86, "in_the_perfect_film": "O at 2.04, 2.08, 2.15, 2.20 and 2.22 Å; nearest metal In at 3.10 Å", "moved_from_there_Å": 0.06, "in_the_perfect_film_in_r²SCAN": {"C_Q_MHz": 173, "η": 0.92}, "C_Q_MHz": {"r²SCAN": 151, "LAK": 149, "HSE06": 160}, "η": {"r²SCAN": 0.6, "LAK": 0.61, "HSE06": 0.6}}], "other_atoms_within_4_Å": {"columns": "the atom (and its neighbours), its distance from the defect in Å, C_Q in MHz in the perfect film in r²SCAN, the same here in r²SCAN, LAK and HSE06, and η here in r²SCAN", "rows": ["In 37 (5 O and 1 H, was 6 O) 2.05 -227 -140 -139 -150 0.23", "In 1 (5 O and 1 H, was 5 O) 2.24 -240 376 371 396 0.48", "O 116 (In3Zn) 2.47 1.97 -2.61 -2.48 -2.70 0.25", "O 76 (In2Zn) 2.63 4.29 4.50 4.17 4.76 0.42", "O 85 (In4, was In3) 2.77 3.88 -2.35 2.15 -2.52 0.99", "O 168 (InZn3) 2.82 -2.35 -2.40 -2.24 -2.49 0.68", "O 109 (In3Zn) 3.04 -3.11 -3.29 -3.24 -3.31 0.44", "O 74 (In4) 3.10 -2.23 -1.95 -1.80 -2.08 0.68", "Zn 68 (4 O) 3.11 14.9 13.1 13.5 13.4 0.80", "O 99 (In4) 3.32 2.93 3.06 2.95 3.12 0.66", "O 130 (In3Zn) 3.43 2.24 2.32 2.18 2.49 0.57", "O 145 (In3) 3.52 3.46 3.40 3.13 3.68 0.55", "In 31 (6 O) 3.55 -283 -282 -280 -296 0.83", "Zn 62 (4 O) 3.59 38.4 37.6 38.4 37.8 0.13", "In 13 (4 O) 3.63 273 276 270 290 0.73", "Zn 65 (5 O) 3.68 -23.2 -21.5 -21.9 -22.4 0.25", "O 120 (In2Zn2) 3.79 3.67 3.55 3.33 3.74 0.40", "O 172 (In4) 3.98 -3.24 -3.06 -2.89 -3.20 0.62"]}, "run_times": ["r²SCAN ground state, with core levels and field gradients, in VASP, 2 runs (174 atoms): 369 to 610 s each on 16 vCPUs (AMD EPYC).", "LAK ground state, with core levels and field gradients, in VASP (174 atoms): 1,080 s on 16 vCPUs (Intel Xeon).", "HSE06 ground state, with core levels and field gradients, in VASP (174 atoms): 2,067 s on 16 vCPUs (AMD EPYC)."]}